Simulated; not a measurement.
{"formula": "PdAg5Zn6", "space_group": "Immm", "property": "Bader charges", "method": {"name": "r²SCAN, with Bader's analysis of the density", "program": "our DFT code", "known_error": "In our tests on over 100 crystals, our DFT code's and VASP's mean charges of an element differed by 0.01 e in the median, and by about 0.3 e at most, in perchlorates, where our DFT code's match a calculation with all the electrons."}, "notes": ["A Bader charge is not an oxidation state: in a salt it's usually smaller, and in an alloy it also counts how the atoms share the space.", "Our own script averages the atoms' charges, and gives any maximum of the density on a bond between two like atoms of a non-metal or metalloid to those atoms.", "Electrons between the atoms, as in an electride, count as an atom's unless the density has a maximum there."], "caution": "The crystal's structure or ground state is in some doubt; see the notes after the results.", "values": {"mean_charges_e": {"Pd": -0.62, "Ag": -0.28, "Zn": 0.34}, "mean_basin_volumes_Å3": {"Pd": 17.9, "Ag": 17.7, "Zn": 12.8}}, "structure": {"cell": {"a": 4.422, "b": 6.225, "c": 13.291}, "sites": [["Pd", "2a", 0, 0, 0], ["Ag", "2d", 0.5, 0, 0.5], ["Ag", "4i", 0, 0, 0.3346], ["Ag", "4j", 0.5, 0, 0.1741], ["Zn", "4h", 0, 0.2661, 0.5], ["Zn", "8l", 0, 0.2422, 0.1611]], "relaxed_in": "r²SCAN", "starting_structure": "a calculated one from the Alexandria database"}, "ground_state": {"method": "r²SCAN", "program": "our DFT code", "energy_above_hull_meV_per_atom": 26, "magnetic_order": "none"}, "notes_on_the_results": {"notes": ["The remaining notes are on the crystal's structure and ground state.", "The crystal's relaxation moved far from the starting structure."]}, "run_times": {"this_property": ["Our DFT code, r²SCAN single point with Bader charges (12 atoms, 480 k-points): 40 s on 4 vCPUs (AMD EPYC)."]}}